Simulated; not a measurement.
{"formula": "C", "space_group": "Fd-3m", "property": "a dopant's or impurity's charge states, levels and formation energy", "of": {"defect": "Ni on C's site"}, "series": ["Guests on C's site in C (Fd-3m)", "Ni on C's site in different crystals"], "results": {"r²SCAN": {"method": {"name": "r²SCAN supercell at one k-point, searched from several starting structures in PBEsol, corrected for its size, and set against HSE06's band edges, with the energies of the states that are stable or nearly so from a larger supercell of 280 atoms", "program": "VASP 6.6.1 for the supercells and the alignment of the band edges, and our DFT code for the host's permittivities, gap in HSE06 and competing phases, with our own scripts for the search, the relaxations and the size correction", "known_error": "As it's run here, against 45 measured levels of 3d metals on a site (19 in Si or Ge), this method was 0.21 eV off on average, or 17% of the gap (101% at worst), and mostly too high, where guessing mid-gap is 24% off. Any that it didn't find in the gap (8) count as at its edge. That missed our pass mark, since it often mistook the change from one guest to another. As it's run here, 30 levels of 3d metals were 0.19 eV from measured ones on average, or 22% of their mean depth, and mostly too high. Any that it didn't find in the gap (1) count as at its edge. The tests of the method as it's run here weren't blind: the calculation, and our rules for which values count, were refined after results on those cases had been seen, though nothing was fitted to them. With earlier builds and no larger supercell, a blind test passed our mark on 28 levels of Ti to Cu, nearly all in tetrahedral semiconductors, whose depths were 0.18 eV from measured ones on average (21% of the mean depth), though both in gaps of over 3.5 eV were 0.8 eV too high. Formation energies were checked only for 8 interstitial 3d metals in Si, and were 0.43 eV (16%) from measured ones on average, and mostly too low.", "formation_energies": "They are VASP's, all lowered by 0.03 eV, which is our DFT code's difference from it on single points at a charge of 0, each with its own elements. That is because VASP's PAW files here are lighter."}, "values": {"host_band_gap_in_HSE06_eV": 5.3, "stable_charges": [2, 1, 0, -1, -2], "transition_levels": [{"charges": "+2/+1", "above_valence_band_eV": 0.59, "below_conduction_band_eV": 4.71}, {"charges": "+1/0", "above_valence_band_eV": 1.78, "below_conduction_band_eV": 3.52}, {"charges": "0/-1", "above_valence_band_eV": 2.72, "below_conduction_band_eV": 2.58}, {"charges": "-1/-2", "above_valence_band_eV": 4.86, "below_conduction_band_eV": 0.44}], "formation_energy_with_fermi_level_at_valence_band_top_eV": {"+2": 5.5, "+1": 6.09, "0": 7.87, "-1": 10.59, "-2": 15.45}, "formation_energy_with_fermi_level_in_mid_gap_eV": 7.87, "growth_for_these_energies": {"favours_the_defect": "most", "chemical_potentials_from_elements_at_0_K_eV": {"Ni": 0.0, "C": 0.12}, "in_equilibrium_with": ["elemental Ni"]}, "unpaired_electrons": {"+2": 0, "+1": 1, "0": null, "-1": 3, "-2": 2}, "capture_of_a_carrier": {"charge_before": 1, "captures": "electron", "zero_phonon_line_eV": 3.52, "relaxation_energy_eV": 0.3, "mean_phonon_energy_meV": 81, "huang_rhys_factor": 3.7, "classical_barrier_to_nonradiative_capture_eV": 8.73, "emission_peak_if_radiative_eV": 3.22, "emission_width_at_300_K_eV": 0.38}}, "bader_charges": {"method": "Bader's partition of r²SCAN's density in our DFT code, on VASP's structures and spins, in units of e. They are usually much smaller than formal charges.", "by_the_cell's_charge": {"+2": {"guest": 0.66, "atom_that_it_replaces": 0.0, "nearest_neighbours": [{"element": "C", "count": 4, "mean_charge": -0.17, "in_the_perfect_crystal": 0.0}]}, "+1": {"guest": 0.66, "atom_that_it_replaces": 0.0, "nearest_neighbours": [{"element": "C", "count": 4, "mean_charge": -0.17, "in_the_perfect_crystal": 0.0}]}, "0": {"guest": 0.64, "atom_that_it_replaces": 0.0, "nearest_neighbours": [{"element": "C", "count": 4, "mean_charge": -0.17, "in_the_perfect_crystal": 0.0}]}, "−1": {"guest": 0.65, "atom_that_it_replaces": 0.0, "nearest_neighbours": [{"element": "C", "count": 4, "mean_charge": -0.19, "in_the_perfect_crystal": 0.0}]}, "−2": {"guest": 0.55, "atom_that_it_replaces": 0.0, "nearest_neighbours": [{"element": "C", "count": 4, "mean_charge": -0.18, "in_the_perfect_crystal": 0.0}]}}}, "second_code": {"method": "Our DFT code repeated the stable states in r²SCAN as single points on VASP's structures and spins, with its own PAW files and its own energies of the elements. It then searched each for a lower electronic state, with the spin free and the atoms held. The structures, the band edges, any change in a larger supercell and any hydrogen-like estimate are taken from the first calculation, so those aren't checked.", "levels_above_valence_band": {"(+2/+1)": {"VASP_eV": 0.59, "dft_eV": 0.61, "difference_as_percent_of_the_gap": 0.4}, "(+1/0)": {"VASP_eV": 1.78, "dft_eV": 1.8, "difference_as_percent_of_the_gap": 0.5}, "(0/−1)": {"VASP_eV": 2.72, "dft_eV": 2.72, "difference_as_percent_of_the_gap": 0.0}, "(−1/−2)": {"VASP_eV": 4.86, "dft_eV": 4.88, "difference_as_percent_of_the_gap": 0.3}}, "formation_energy_from_the_elements_in_mid_gap": {"VASP_eV": 7.79, "dft_eV": 7.76, "difference_as_percent": -0.4}, "search_by_charge": {"+2": "It found no state more than 0.05 eV lower.", "+1": "It found no state more than 0.05 eV lower.", "0": "It found no state more than 0.05 eV lower.", "−1": "It found no state more than 0.05 eV lower.", "−2": "It found no state more than 0.05 eV lower."}}, "g0w0": {"method": "Our DFT code ran G₀W₀ from r²SCAN, without spin–orbit coupling, on the host's own cell, with a k-mesh of 6×6×6, and on the defect's closed shells, with the supercell's 128 sites and one k-point. A closed shell's quasiparticle gives the level with the atoms held, and our own code corrects that for the cell's size, taking its charge as a point. VASP's energy of the relaxation that follows is added where an electron leaves, and subtracted where one arrives. A level that takes several electrons at once is the mean of its steps. These levels weren't converged in the cell's size or checked against measurements, and a d or f level can depend strongly on the functional from which G₀W₀ starts.", "host's_gap_eV": 5.78, "levels": {"(+2/+1)": {"r²SCAN's_level_as_percent_of_HSE06's_gap": 11, "G₀W₀'s_level_above_its_valence_band_eV": 0.59, "as_percent_of_its_gap": 10, "steps": [{"from_charge": 2, "to_charge": 1, "G₀W₀'s_level_with_the_atoms_held_eV": 0.58, "r²SCAN's_relaxation_energy_eV": 0.22, "change_in_a_larger_supercell_eV": 0.23}]}, "(+1/0)": {"r²SCAN's_level_as_percent_of_HSE06's_gap": 34, "doubt": "Our DFT code warned of this quasiparticle, or it mixes several of r²SCAN's orbitals.", "G₀W₀'s_level_above_its_valence_band_eV": 2.01, "as_percent_of_its_gap": 35, "steps": [{"from_charge": 0, "to_charge": 1, "G₀W₀'s_level_with_the_atoms_held_eV": 1.62, "r²SCAN's_relaxation_energy_eV": 0.29, "change_in_a_larger_supercell_eV": 0.1}]}}}}, "HSE06": {"method": {"name": "HSE06 supercell at one k-point, with the atoms relaxed from where r²SCAN left them after a search in PBEsol, and also from where the other hybrid did, and corrected for its size, with r²SCAN's changes of energy in a larger supercell of 280 atoms", "program": "Our DFT code, after the semilocal runs in VASP 6.6.1, with our own scripts for the search, the relaxations and the size correction", "known_error": "As it's run here, against 45 measured levels of 3d metals on a site (19 in Si or Ge), this method was 0.18 eV off on average, or 16% of the gap (101% at worst), where guessing mid-gap is 24% off. Any that it didn't find in the gap (7) count as at its edge. That missed our pass mark, since it often mistook the change from one guest to another. As it's run here, 30 levels of 3d metals were 0.18 eV from measured ones on average, or 21% of their mean depth. Any that it didn't find in the gap (5) count as at its edge. The tests of the method as it's run here weren't blind: the calculation, and our rules for which values count, were refined after results on those cases had been seen, though nothing was fitted to them."}, "values": {"host_band_gap_eV": 5.3, "stable_charges": [2, 1, 0, -1, -2], "transition_levels": [{"charges": "+2/+1", "above_valence_band_eV": 0.29, "below_conduction_band_eV": 5.0}, {"charges": "+1/0", "above_valence_band_eV": 1.51, "below_conduction_band_eV": 3.79}, {"charges": "0/-1", "above_valence_band_eV": 2.42, "below_conduction_band_eV": 2.88}, {"charges": "-1/-2", "above_valence_band_eV": 4.73, "below_conduction_band_eV": 0.57}], "capture_of_a_carrier": {"charge_before": 1, "captures": "electron", "zero_phonon_line_eV": 3.79, "relaxation_energy_eV": 0.32, "mean_phonon_energy_meV": 85, "huang_rhys_factor": 3.8, "classical_barrier_to_nonradiative_capture_eV": 9.34, "emission_peak_if_radiative_eV": 3.47, "emission_width_at_300_K_eV": 0.4}}}, "DD-RSH-CAM": {"method": {"name": "DD-RSH-CAM supercell at one k-point, with the atoms relaxed from where r²SCAN left them after a search in PBEsol, and corrected for its size, with r²SCAN's changes of energy in a larger supercell of 280 atoms", "program": "Our DFT code, after the semilocal runs in VASP 6.6.1, with our own scripts for the search, the relaxations and the size correction", "known_error": "As it's run here, against 42 measured levels of 3d metals on a site (19 in Si or Ge), this method was 0.23 eV off on average, or 19% of the gap (89% at worst), where guessing mid-gap is 24% off. Any that it didn't find in the gap (7) count as at its edge. That missed our pass mark, since it often mistook the change from one guest to another. It gave no value for 3 more. As it's run here, 27 levels of 3d metals were 0.44 eV from measured ones on average, or 51% of their mean depth. We count that as a miss. Any that it didn't find in the gap (7) count as at its edge. It gave no value for 3 more, which may be the harder ones. The tests of the method as it's run here weren't blind: the calculation, and our rules for which values count, were refined after results on those cases had been seen, though nothing was fitted to them."}, "values": {"host_band_gap_eV": 5.56, "stable_charges": [2, 1, 0, -1, -2], "transition_levels": [{"charges": "+2/+1", "above_valence_band_eV": 0.41, "below_conduction_band_eV": 5.15}, {"charges": "+1/0", "above_valence_band_eV": 1.51, "below_conduction_band_eV": 4.04}, {"charges": "0/-1", "above_valence_band_eV": 2.21, "below_conduction_band_eV": 3.35}, {"charges": "-1/-2", "above_valence_band_eV": 4.78, "below_conduction_band_eV": 0.78}]}}}, "agreement": "The functionals r²SCAN, HSE06 and DD-RSH-CAM agree that this defect can turn positive (a donor level) or negative (an acceptor level), and that it is stable at a charge of +2, +1, 0, −1 and −2. A level counts here however deep it is, and needn't dope the crystal. Of the levels that can be compared, (0/−1) differs most: r²SCAN, HSE06 and DD-RSH-CAM put it 51%, 46% and 40% of the way up their gaps, and differ by 11% of the gap. These results aren't independent: the hybrids start from r²SCAN's structures and spins, or from each other's, and try no other charge, and r²SCAN takes HSE06's band edges. At a charge of 0 their spins differ, with a net moment of 0 μB in r²SCAN, 0 μB in HSE06 and 2 μB in DD-RSH-CAM.", "formation_energy_from_the_elements_in_mid_gap": {"about": "The guest comes from its element at 0 K, and any atom that it replaces returns to its own, so no compound limits their chemical potentials. The Fermi level is in the middle of HSE06's gap, and each method has its own lowest charge there. The elements have r²SCAN's structures and magnetic orders in each method, but for weak moments and moves worth under 0.05 eV, and any change that r²SCAN found in a larger supercell is added in each. Unless it's noted otherwise, the r²SCAN and rev-vdW-DF2 values are VASP's, shifted by our DFT code's difference from it on single points in r²SCAN. The HSE06 value comes from the same code and supercells as its levels, with no dispersion forces. The rev-vdW-DF2 value comes from single points in VASP on r²SCAN's structures and spins, at each charge within 0.5 eV of the lowest in r²SCAN. HSE06's and rev-vdW-DF2's formation energies haven't been checked against measurements. The charge in mid-gap is 0 in r²SCAN, −1 in HSE06, 0 in rev-vdW-DF2. HSE06's value rests on elemental Ni, and a hybrid is poorly suited to a magnetic metal.", "r²SCAN": {"program": "VASP, shifted towards our DFT code", "charge": 0, "energy_eV": 7.76}, "HSE06": {"program": "our DFT code", "charge": -1, "energy_eV": 7.74, "by_charge_with_fermi_level_at_valence_band_top_eV": {"+2": 6.17, "+1": 6.46, "0": 7.97, "−1": 10.39, "−2": 15.12}}, "rev-vdW-DF2": {"program": "VASP, shifted towards our DFT code", "charge": 0, "energy_eV": 7.87}, "agreement": {"on_the_sign": "they agree", "spread_eV": 0.13, "spread_as_percent_of_the_mean_size": 2}}, "explaining_quantities": {"about": "These are for the first supercell, and the charges that came out stable, except those whose energy is only an estimate. Each functional relaxes from the last one's structure, and stops once it's predicted to gain under 8 meV more (16 in r²SCAN, after its first step), so distances may be a few hundredths of an Å off its own minimum, or still the last one's. One k-point can split bonds that should be equal, by as much as 6% for a soft centre in a narrow gap, and so a splitting of that size doesn't show a real distortion. A guest's move off its site may be false too. Orbitals are Kohn–Sham ones at the supercell's one k-point, which misses the band edges, and count from that functional's own valence-band top with no correction for the cell's charge, so they aren't transition levels. The nearest atoms needn't all be bonded.", "host_band_edges_on_r²SCAN's_structure_with_the_mean_potentials_aligned": {"r²SCAN": {"valence_band_top_eV": 0.0, "conduction_band_bottom_eV": 4.33}, "HSE06": {"valence_band_top_eV": -0.6, "conduction_band_bottom_eV": 4.7}}, "host_static_permittivity_in_r²SCAN_principal_values": [5.8, 5.8, 5.8], "r²SCAN": {"moments_and_shares": "within VASP's atomic spheres", "nearest_atoms_of_the_replaced_atom_Å": {"C": [1.54, 1.54, 1.54, 1.54]}, "by_charge": {"+2": {"no_atom_moved_in_this_functional": true, "nearest_atoms_Å": {"C": [1.76, 1.76, 1.77, 1.77]}, "guest_off_its_site_Å": 0.03, "largest_move_of_a_host_atom_Å": 0.24, "the_cell's_moment_μB": 0, "highest_filled_orbital": {"eV": -0.6, "percent_on_the_guest": 5}, "lowest_empty_orbital": {"eV": 0.75, "percent_on_the_guest": 45}}, "+1": {"nearest_atoms_Å": {"C": [1.74, 1.74, 1.77, 1.77]}, "guest_off_its_site_Å": 0.09, "largest_move_of_a_host_atom_Å": 0.25, "the_cell's_moment_μB": 1, "moment_on_the_guest_μB": 0.39, "highest_filled_orbital": {"eV": 0.57, "percent_on_the_guest": 44}, "lowest_empty_orbital": {"eV": 1.43, "percent_on_the_guest": 45}}, "0": {"is_settled": false, "no_atom_moved_in_this_functional": true, "nearest_atoms_Å": {"C": [1.71, 1.71, 1.79, 1.79]}, "guest_off_its_site_Å": 0.22, "largest_move_of_a_host_atom_Å": 0.3, "the_cell's_moment_μB": 0, "highest_filled_orbital": {"eV": 1.33, "percent_on_the_guest": 46}, "lowest_empty_orbital": {"eV": 2.32, "percent_on_the_guest": 48}}, "-1": {"nearest_atoms_Å": {"C": [1.75, 1.76, 1.76, 1.76]}, "guest_off_its_site_Å": 0.0, "largest_move_of_a_host_atom_Å": 0.22, "the_cell's_moment_μB": 3, "moment_on_the_guest_μB": 1.4, "highest_filled_orbital": {"eV": 2.22, "percent_on_the_guest": 45}, "lowest_empty_orbital": {"eV": 3.31, "percent_on_the_guest": 60}}, "-2": {"nearest_atoms_Å": {"C": [1.74, 1.74, 1.77, 1.77]}, "guest_off_its_site_Å": 0.11, "largest_move_of_a_host_atom_Å": 0.26, "the_cell's_moment_μB": 2, "moment_on_the_guest_μB": 1.03, "highest_filled_orbital": {"eV": 3.32, "percent_on_the_guest": 60}, "lowest_empty_orbital": {"eV": 4.29, "percent_on_the_guest": 60}}}}, "HSE06": {"moments_and_shares": "Hirshfeld's and Voronoi's, in our DFT code", "nearest_atoms_of_the_replaced_atom_Å": {"C": [1.54, 1.54, 1.54, 1.54]}, "by_charge": {"+2": {"no_atom_moved_in_this_functional": true, "nearest_atoms_Å": {"C": [1.76, 1.76, 1.77, 1.77]}, "guest_off_its_site_Å": 0.03, "largest_move_of_a_host_atom_Å": 0.24, "the_cell's_moment_μB": 0, "highest_filled_orbital": {"eV": -0.61, "percent_on_the_guest": 2}, "lowest_empty_orbital": {"eV": 1.58, "percent_on_the_guest": 30}}, "+1": {"nearest_atoms_Å": {"C": [1.75, 1.75, 1.77, 1.77]}, "guest_off_its_site_Å": 0.09, "largest_move_of_a_host_atom_Å": 0.26, "the_cell's_moment_μB": 1, "moment_on_the_guest_μB": 0.34, "highest_filled_orbital": {"eV": 0.44, "percent_on_the_guest": 22}, "lowest_empty_orbital": {"eV": 2.28, "percent_on_the_guest": 31}}, "0": {"nearest_atoms_Å": {"C": [1.7, 1.71, 1.79, 1.79]}, "guest_off_its_site_Å": 0.23, "largest_move_of_a_host_atom_Å": 0.3, "the_cell's_moment_μB": 0, "highest_filled_orbital": {"eV": 1.16, "percent_on_the_guest": 22}, "lowest_empty_orbital": {"eV": 3.24, "percent_on_the_guest": 34}}, "-1": {"nearest_atoms_Å": {"C": [1.76, 1.76, 1.76, 1.76]}, "guest_off_its_site_Å": 0.01, "largest_move_of_a_host_atom_Å": 0.22, "the_cell's_moment_μB": 3, "moment_on_the_guest_μB": 1.44, "highest_filled_orbital": {"eV": 2.03, "percent_on_the_guest": 24}, "lowest_empty_orbital": {"eV": 4.39, "percent_on_the_guest": 40}}, "-2": {"nearest_atoms_Å": {"C": [1.75, 1.75, 1.78, 1.78]}, "guest_off_its_site_Å": 0.11, "largest_move_of_a_host_atom_Å": 0.27, "the_cell's_moment_μB": 2, "moment_on_the_guest_μB": 1.14, "highest_filled_orbital": {"eV": 3.17, "percent_on_the_guest": 36}, "lowest_empty_orbital": {"eV": 5.57, "percent_on_the_guest": 41}}}}, "DD-RSH-CAM": {"moments_and_shares": "Hirshfeld's and Voronoi's, in our DFT code", "nearest_atoms_of_the_replaced_atom_Å": {"C": [1.54, 1.54, 1.54, 1.54]}, "by_charge": {"+2": {"nearest_atoms_Å": {"C": [1.76, 1.76, 1.76, 1.76]}, "guest_off_its_site_Å": 0.03, "largest_move_of_a_host_atom_Å": 0.24, "the_cell's_moment_μB": 0, "highest_filled_orbital": {"eV": -0.63, "percent_on_the_guest": 2}, "lowest_empty_orbital": {"eV": 2.07, "percent_on_the_guest": 30}}, "+1": {"nearest_atoms_Å": {"C": [1.75, 1.75, 1.77, 1.77]}, "guest_off_its_site_Å": 0.08, "largest_move_of_a_host_atom_Å": 0.25, "the_cell's_moment_μB": 1, "moment_on_the_guest_μB": 0.59, "highest_filled_orbital": {"eV": 0.32, "percent_on_the_guest": 17}, "lowest_empty_orbital": {"eV": 2.55, "percent_on_the_guest": 27}}, "0": {"nearest_atoms_Å": {"C": [1.76, 1.76, 1.76, 1.76]}, "guest_off_its_site_Å": 0.04, "largest_move_of_a_host_atom_Å": 0.24, "the_cell's_moment_μB": 2, "moment_on_the_guest_μB": 1.23, "highest_filled_orbital": {"eV": 1.14, "percent_on_the_guest": 17}, "lowest_empty_orbital": {"eV": 2.98, "percent_on_the_guest": 22}}, "-1": {"nearest_atoms_Å": {"C": [1.76, 1.76, 1.77, 1.77]}, "guest_off_its_site_Å": 0.01, "largest_move_of_a_host_atom_Å": 0.23, "the_cell's_moment_μB": 3, "moment_on_the_guest_μB": 1.7, "highest_filled_orbital": {"eV": 1.68, "percent_on_the_guest": 17}, "lowest_empty_orbital": {"eV": 5.03, "percent_on_the_guest": 41}}, "-2": {"nearest_atoms_Å": {"C": [1.76, 1.76, 1.79, 1.79]}, "guest_off_its_site_Å": 0.11, "largest_move_of_a_host_atom_Å": 0.28, "the_cell's_moment_μB": 2, "moment_on_the_guest_μB": 1.4, "highest_filled_orbital": {"eV": 2.78, "percent_on_the_guest": 29}, "lowest_empty_orbital": {"eV": 6.35, "percent_on_the_guest": 9}}}}}, "structure": {"host": {"relaxed_in": "r²SCAN", "relaxed_by": "our DFT code", "origin_choice": 2, "cell": {"a": 3.56}, "sites": [["C", "8a", 0.125, 0.125, 0.125]], "starting_structure": "a measured one from the Crystallography Open Database"}, "defect_in_r²SCAN": {"supercell_vectors_Å": [[7.119, -7.119, 0.0], [7.119, 0.0, 7.119], [0.0, -7.119, 7.119]], "the_16_nearest_atoms_from_the_guest_by_charge_Å": {"+2": [["C", -0.99, 1.03, 1.03], ["C", -0.99, -1.03, -1.03], ["C", 1.05, 1.01, -1.01], ["C", 1.05, -1.01, 1.01], ["C", -1.76, 1.8, 0.0], ["C", -1.76, 0.0, -1.8], ["C", -1.76, -1.8, 0.0], ["C", -1.76, 0.0, 1.8], ["C", 0.03, 1.79, -1.8], ["C", 0.03, -1.8, 1.8], ["C", 0.04, 1.8, 1.8], ["C", 0.04, -1.8, -1.8], ["C", 1.83, 1.79, 0.01], ["C", 1.83, 0.0, 1.79], ["C", 1.83, -1.8, -0.01], ["C", 1.83, -0.01, -1.79]], "+1": [["C", 0.9, -1.05, 1.05], ["C", 0.9, 1.05, -1.05], ["C", -1.08, -0.99, -0.99], ["C", -1.08, 0.99, 0.99], ["C", 1.7, -1.8, 0.01], ["C", 1.7, 1.8, -0.01], ["C", 1.71, 0.02, -1.81], ["C", 1.71, -0.02, 1.81], ["C", -0.08, -1.79, -1.79], ["C", -0.08, 1.79, 1.79], ["C", -0.08, -1.82, 1.82], ["C", -0.08, 1.82, -1.82], ["C", -1.87, -1.79, 0.0], ["C", -1.87, 1.79, 0.0], ["C", -1.87, 0.0, -1.79], ["C", -1.87, 0.0, 1.8]], "0, not settled": [["C", 0.74, -1.08, 1.1], ["C", 0.74, 1.08, -1.1], ["C", -1.18, -0.94, -0.96], ["C", -1.18, 0.95, 0.96], ["C", 1.55, -1.81, 0.03], ["C", 1.55, 1.81, -0.03], ["C", 1.56, -0.03, 1.82], ["C", 1.56, 0.03, -1.82], ["C", -0.22, -1.78, -1.79], ["C", -0.22, 1.78, 1.79], ["C", -0.22, -1.84, 1.85], ["C", -0.22, 1.85, -1.85], ["C", -2.0, -1.78, 0.0], ["C", -2.0, 1.78, 0.0], ["C", -2.0, 0.01, -1.79], ["C", -2.0, 0.0, 1.79]], "-1": [["C", 1.02, 1.01, -1.01], ["C", 1.02, -1.01, 1.01], ["C", -1.01, 1.02, 1.02], ["C", -1.01, -1.02, -1.02], ["C", -1.8, -0.02, -1.8], ["C", -1.8, -1.8, -0.02], ["C", -1.8, 0.02, 1.8], ["C", -1.8, 1.8, 0.02], ["C", 0.02, -1.8, 1.8], ["C", 0.02, 1.8, -1.8], ["C", -0.01, -1.8, -1.8], ["C", -0.01, 1.8, 1.8], ["C", 1.8, 1.8, -0.02], ["C", 1.8, -0.02, 1.8], ["C", 1.8, -1.8, 0.02], ["C", 1.8, 0.02, -1.8]], "-2": [["C", 0.9, 1.05, -1.06], ["C", 0.89, -1.05, 1.06], ["C", -1.1, 0.98, 0.99], ["C", -1.1, -0.98, -0.99], ["C", 1.68, 1.8, -0.03], ["C", 1.68, 0.03, -1.81], ["C", 1.68, -1.81, 0.03], ["C", 1.68, -0.03, 1.81], ["C", -0.13, -1.79, -1.79], ["C", -0.13, 1.79, 1.79], ["C", -0.09, 1.81, -1.82], ["C", -0.09, -1.82, 1.82], ["C", -1.9, 1.79, 0.02], ["C", -1.9, -0.02, -1.79], ["C", -1.9, -1.79, -0.02], ["C", -1.9, 0.02, 1.79]]}}}, "notes": {"on all the methods": ["Charges from +2 to −4 were calculated, in a supercell of 128 atoms whose images lie 10.1 Å apart. There, at one mean-value k-point, away from Γ, VASP relaxed 62 defect structures with PBEsol, and then, with r²SCAN, the best at each charge that the defect held. A relaxation stops, often at its first step in the second functional, once it is predicted to gain under 4 meV more in the first or 8 meV in the second (16 after its first step), and that gain is counted. One that runs out of steps may have up to 50 meV left. The size correction (after Kumagai and Oba) uses a static permittivity of 5.8. Of the structures in PBEsol, 28 began from random distortions, at charges of +2, +1, 0, −1 and −2. Where PBEsol left other forms near the best there, the lowest few were relaxed in r²SCAN too. That stage found no clearly lower state that is counted.", "Only the nearest neighbours are listed, so longer bonds may be left out.", "Every value leaves out spin–orbit coupling, which in r²SCAN hardly changes the host's gap.", "The host was relaxed with its symmetry kept. On a coarser k-mesh that both codes took, VASP's gap with the supercell's PAW files differs from our DFT code's in HSE06 by −0.018 eV (−0.3%), and in DD-RSH-CAM by −0.009 eV (−0.2%).", "DD-RSH-CAM's share of exact exchange comes from the electronic permittivity in r²SCAN, and wasn't made self-consistent. Fitted to the screening in the random-phase approximation on r²SCAN's bands, its inverse range is 1.68 Å⁻¹.", "The search can still miss a lower structure. In 91 settled defects of a random sample, twelve further random starting structures at each charge that they held lowered the least energy at some Fermi level by over 0.1 eV in 11, in r²SCAN's first supercell. The median of those falls was 0.4 eV (17% of the gap), and the largest 1.9 eV. Counting unstable charges too, 27 of 424 states fell by over 0.1 eV. This record's values include no such further random structures.", "To scale any error here, 0.1 eV is 1.9% of this crystal's gap in HSE06. The tests and other runs of ours that the methods' notes cite mostly used earlier builds of the programs."], "on r²SCAN": ["Aligned by the mean electrostatic potential, HSE06's valence-band top lies 0.60 eV below r²SCAN's, and its conduction-band bottom 0.38 eV above r²SCAN's, whose gap is 4.33 eV with the supercell's settings. Unless it is said below, a deep level stays put while those edges move, so its depth changes by that edge's shift.", "With r²SCAN, VASP also relaxed the states that are stable or nearly so in a larger supercell, of 280 atoms whose images lie 12.8 Å apart, and corrected them likewise. That changed their energies by −0.17 eV at +2, +0.06 eV at +1, +0.16 eV at 0, −0.22 eV at −1 and −0.24 eV at −2. The results include those changes, while the structures and the relaxation that follows a capture are the first cell's. Any other charge takes the change of the nearest one that was repeated. Counting from the valence-band top, the first cell alone gave (+2/+1) at 0.36 eV; (+1/0) at 1.67 eV; (0/−1) at 3.11 eV; (−1/−2) at 4.87 eV. A still larger cell might move (+2/+1), (+1/0), (0/−1) and the formation energy by up to as much again, either way.", "At a charge of −2, with two unpaired electrons and 59% of the atoms' spin on one Ni, it has 4 C at 1.74 to 1.77 Å, where C had 4 C at 1.54 Å. At a charge of −1, with three unpaired electrons and 54% of the atoms' spin on one Ni, it has 4 C at 1.76 Å, where C had 4 C at 1.54 Å. At a charge of 0, it has 4 C at 1.71 to 1.79 Å, where C had 4 C at 1.54 Å. At a charge of +1, with one unpaired electron and 41% of the atoms' spin on one Ni, it has 4 C at 1.74 to 1.77 Å, where C had 4 C at 1.54 Å. At a charge of +2, it has 4 C at 1.77 Å, where C had 4 C at 1.54 Å.", "At a charge of +1 the defect can capture an electron from the conduction-band bottom, which frees 3.52 eV. The atoms then move, by 1.2 amu^½ Å in mass-weighted distance, and give 0.30 eV to phonons, so the emission peaks at 3.22 eV. By the forces that set off that motion, the phonons' mean energy is 81 meV, and so the Huang–Rhys factor is 3.7. That makes the band 0.37 eV wide at half its height in the cold, and 0.38 eV at 300 K. The two states' parabolas cross 8.7 eV up, which is the classical barrier to capture without light. Any error in HSE06's gap passes into these energies. Stiff modes rule the phonons' mean energy, so the Huang–Rhys factor is a lower bound. This isn't the light of a transition within Ni's own d or f shells, which wasn't calculated. In our tests of an earlier version of this method in GaN, emission peaks were 0.15 to 0.9 eV too low, or 4 to 26% of its gap.", "Where Ni has a partly filled d or f shell, its levels are less sure, since r²SCAN misplaces such a shell. The spin isn't settled, since in the first supercell, with two unpaired electrons the charge of 0 lies only about 0.06 eV higher than with none.", "With the Fermi level at the valence-band top, the formation energy is 21.97 eV at a charge of −3 and 29.50 eV at −4. By these runs those charges are never stable, and in a larger cell the defect may not keep them.", "The size correction reaches 1.5 eV in the first supercell, so the energy at a charge of +2 is less sure. The level (+2/+1) lies inside r²SCAN's own valence band, and would leave the gap if it moved with that edge to HSE06's. HSE06 often makes so wide a gap too narrow, by a few tenths of an eV or, in the widest, by over 2 eV, so levels may lie further from one edge or both than is given, and one just inside the true gap may be missed. The edges' error also passes into the formation energies of charged states, and of those with a shallow or localised carrier.", "The chemical potentials rest on energies at 0 K in r²SCAN, by our DFT code, of the elements, the host and any competing phases, each relaxed within its symmetry and searched for lower magnetic states in small cells. Those phases were picked from lists of known and predicted crystals by earlier calculations and learned potentials' estimates, so one may have been missed. Unmeasured cells that seem to be only the host with a little of the guest weren't counted.", "Carbon's chemical potential is diamond's own, counted from graphite."], "on HSE06": ["Our DFT code then relaxed the perfect cell and nine of the defect's structures in HSE06, on the same lattice. The perfect cell's atoms hardly moved. The valence-band top is the perfect cell's highest level, moved by HSE06's step from its k-point to the true top, and the gap of 5.3 eV is HSE06's by our DFT code.", "At each structure's end our DFT code searched for a lower electronic state, with the net spin free. The atoms were held in that search, so it can miss a state that is lower only once they have moved. For the states that count it found none more than 0.03 eV lower.", "At a charge of 0 the defect was also relaxed from the structure and spin that it has in DD-RSH-CAM, which gave no clearly lower state that it holds tightly.", "With r²SCAN, VASP also relaxed the states that are stable or nearly so in a larger supercell, of 280 atoms whose images lie 12.8 Å apart, and corrected them likewise. That changed their energies by −0.17 eV at +2, +0.06 eV at +1, +0.16 eV at 0, −0.22 eV at −1 and −0.24 eV at −2. HSE06 wasn't run in that cell, and its energies at those charges are given the same changes. A still larger cell might move a level by up to as much again, either way. Any other charge takes the change of the nearest one that was repeated.", "As the Fermi level rises through the gap, the defect's charge goes from +2 to +1, then 0, then −1, then −2. (+2/+1) lies 0.29 eV above the valence-band top and 5.00 eV below the conduction-band bottom. (+1/0) lies 1.51 eV above the valence-band top and 3.79 eV below the conduction-band bottom. (0/−1) lies 2.42 eV above the valence-band top and 2.88 eV below the conduction-band bottom. (−1/−2) lies 4.73 eV above the valence-band top and 0.57 eV below the conduction-band bottom.", "Counting from the valence-band top, the study from r²SCAN's energies, in the same gap, has (+2/+1) at 0.59 eV; (+1/0) at 1.78 eV; (0/−1) at 2.72 eV; (−1/−2) at 4.86 eV.", "At a charge of −2, with two unpaired electrons and 57% of the atoms' spin on one Ni, it has 4 C at 1.75 to 1.78 Å, where C had 4 C at 1.54 Å. At a charge of −1, with three unpaired electrons and 48% of the atoms' spin on one Ni, it has 4 C at 1.76 Å, where C had 4 C at 1.54 Å. At a charge of 0, it has 4 C at 1.70 to 1.79 Å, where C had 4 C at 1.54 Å. At a charge of +1, with one unpaired electron and 68% of the atoms' spin on one Ni and two C, it has 4 C at 1.75 to 1.77 Å, where C had 4 C at 1.54 Å. At a charge of +2, it has 4 C at 1.77 Å, where C had 4 C at 1.54 Å.", "The defect's own relaxation in HSE06 gained 0.00 eV at +2, 0.01 eV at +1, 0.01 eV at 0, 0.01 eV at −1, 0.02 eV at −2, 0.02 eV at −3 and 0.02 eV at −4.", "At a charge of +1 the defect can capture an electron from the conduction-band bottom, which frees 3.79 eV. The atoms then move, by 1.2 amu^½ Å in mass-weighted distance, and give 0.32 eV to phonons, so the emission peaks at 3.47 eV. By the forces that set off that motion, the phonons' mean energy is 85 meV, and so the Huang–Rhys factor is 3.8. That makes the band 0.39 eV wide at half its height in the cold, and 0.40 eV at 300 K. The two states' parabolas cross 9.3 eV up, which is the classical barrier to capture without light. Any error in HSE06's gap passes into these energies. Stiff modes rule the phonons' mean energy, so the Huang–Rhys factor is a lower bound. This isn't the light of a transition within Ni's own d or f shells, which wasn't calculated. This hybrid's light, as it's calculated here, wasn't checked against measurement.", "Where Ni has a partly filled d or f shell, its levels are less sure, since its starting structures and spins come from semilocal functionals, and a hybrid too can misplace such a shell. That near the valence-band top, and at so high a charge, (+2/+1) may not lie in the gap at all, given the error of the correction for the cell's size.", "HSE06 often makes so wide a gap too narrow, by a few tenths of an eV or, in the widest, by over 2 eV, so levels may lie further from one edge or both than is given, and one just inside the true gap may be missed."], "on DD-RSH-CAM": ["Our DFT code then relaxed the perfect cell and eight of the defect's structures in DD-RSH-CAM, on the same lattice. The perfect cell's atoms hardly moved. The valence-band top is the perfect cell's highest level, moved by DD-RSH-CAM's step from its k-point to the true top, and the gap of 5.6 eV is DD-RSH-CAM's by our DFT code. DD-RSH-CAM's share of exact exchange falls from 100% at short range to 17% at long range, which is the inverse of the crystal's electronic permittivity, and is half way between at 0.3 Å.", "At each structure's end our DFT code searched for a lower electronic state, with the net spin free. The atoms were held in that search, so it can miss a state that is lower only once they have moved. At a charge of −4 it found a state 0.37 eV lower, with a net moment of 0.0 μB, which isn't counted, since a carrier is in a band or a wide orbital there, which gains too much by exchange with itself in so small a cell.", "With r²SCAN, VASP also relaxed the states that are stable or nearly so in a larger supercell, of 280 atoms whose images lie 12.8 Å apart, and corrected them likewise. That changed their energies by −0.17 eV at +2, +0.06 eV at +1, +0.16 eV at 0, −0.22 eV at −1 and −0.24 eV at −2. DD-RSH-CAM wasn't run in that cell, and its energies at those charges are given the same changes. A still larger cell might move a level by up to as much again, either way. Any other charge takes the change of the nearest one that was repeated.", "As the Fermi level rises through the gap, the defect's charge goes from +2 to +1, then 0, then −1, then −2. (+2/+1) lies 0.41 eV above the valence-band top and 5.15 eV below the conduction-band bottom. (+1/0) lies 1.51 eV above the valence-band top and 4.04 eV below the conduction-band bottom. (0/−1) lies 2.21 eV above the valence-band top and 3.35 eV below the conduction-band bottom. (−1/−2) lies 4.78 eV above the valence-band top and 0.78 eV below the conduction-band bottom.", "Counting from the valence-band top, the study from r²SCAN's energies, in HSE06's gap of 5.3 eV, has (+2/+1) at 0.59 eV; (+1/0) at 1.78 eV; (0/−1) at 2.72 eV; (−1/−2) at 4.86 eV. That puts (+2/+1) 4.71 eV, (+1/0) 3.52 eV, (0/−1) 2.58 eV and (−1/−2) 0.44 eV below HSE06's conduction-band bottom.", "At a charge of −2, with two unpaired electrons and 70% of the atoms' spin on one Ni, it has 4 C at 1.76 to 1.79 Å, where C had 4 C at 1.54 Å. At a charge of −1, with three unpaired electrons and 57% of the atoms' spin on one Ni, it has 4 C at 1.77 Å, where C had 4 C at 1.54 Å. At a charge of 0, with two unpaired electrons and 58% of the atoms' spin on one Ni, it has 4 C at 1.76 Å, where C had 4 C at 1.54 Å. At a charge of +1, with one unpaired electron and 46% of the atoms' spin on one Ni, it has 4 C at 1.76 Å, where C had 4 C at 1.54 Å. At a charge of +2, it has 4 C at 1.76 Å, where C had 4 C at 1.54 Å.", "The defect's own relaxation in DD-RSH-CAM gained 0.00 eV at +2, 0.01 eV at +1, 0.01 eV at 0, 0.02 eV at −1, 0.04 eV at −2, 0.04 eV at −3 and 0.02 eV at −4.", "At a charge of 0 the defect can capture an electron from the conduction-band bottom, which frees 3.35 eV. Its luminescence isn't settled, since the larger supercell changed its two charges' energies unequally, and gave no relaxation energy that applies to it. The atoms then move, by 0.6 amu^½ Å in mass-weighted distance. Any error in DD-RSH-CAM's gap passes into these energies.", "Where Ni has a partly filled d or f shell, its levels are less sure, since its starting structures and spins come from semilocal functionals, and a hybrid too can misplace such a shell."]}, "run_times": ["HSE06 single point, with a search for lower states, in our DFT code, 2 runs (128 atoms): 14 to 17 s each on one H200.", "HSE06 relaxation, with a search for lower states, in our DFT code, 10 runs (128 atoms): 9 to 32 s each on one H200.", "HSE06 band edges of the host in our DFT code (2 atoms): 4 s on 16 vCPUs (AMD EPYC).", "DD-RSH-CAM single point, with a search for lower states, in our DFT code (128 atoms): 24 s on one H200.", "DD-RSH-CAM relaxation, with a search for lower states, in our DFT code, 6 runs (128 atoms): 19 to 43 s each on one H200.", "DD-RSH-CAM band edges of the host in our DFT code (2 atoms): 6 s on 16 vCPUs (AMD EPYC).", "DD-RSH-CAM relaxation, with a search for lower states, in our DFT code, 3 runs (128 atoms): 43 to 68 s each on one H100.", "DD-RSH-CAM single point, with a search for lower states, in our DFT code (128 atoms): 29 s on one H100.", "HSE06 single point of a reference in our DFT code, 2 runs (1 to 4 atoms): 16 to 65 s each on 8 vCPUs (AMD EPYC).", "r²SCAN single point, with a search for lower states, in our DFT code, 6 runs (128 atoms): 28 to 61 s each on 8 vCPUs (AMD EPYC).", "r²SCAN single point of a reference in our DFT code, 2 runs (1 to 4 atoms): 4 s each on 8 vCPUs (AMD EPYC).", "G₀W₀ of the host in our DFT code (2 atoms): 6 s on 16 vCPUs (AMD EPYC).", "G₀W₀ of a doped supercell in our DFT code, 2 runs (128 atoms): 45 to 86 s each on 16 vCPUs (AMD EPYC)."]}